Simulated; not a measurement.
{"formula": "La3Ga5SnO14", "space_group": "P321", "property": "Seebeck coefficient against doping and temperature", "of": {"carriers": "holes"}, "method": {"name": "Boltzmann equation at a constant relaxation time, on HSE06's bands with spin–orbit coupling, as our own script fitted them to its levels and r²SCAN's", "program": "The DFT code and BoltzTraP2 26.3.1"}, "notes": ["BoltzTraP2 interpolated the bands from 84 k-points that symmetry leaves distinct, and misses further points near the edges by about 2 meV.", "Each mass is that of one parabolic band with as many holes and the same conductivity or Seebeck coefficient.", "The values without an axis are for grains of all orientations side by side.", "While one sign of carrier conducts, the coefficient depends on how the relaxation time changes with energy, and not on its length. The second set of values has scattering in proportion to the density of states, which in doped crystals missed measurements by more, nearly always falling short, and sometimes had the wrong sign.", "Doping only moves the Fermi level in the static crystal's bands, which is crude at 10²¹ per cm³. Phonon drag and polarons are left out, and whether the crystal can be so doped or so heated isn't calculated.", "The remaining notes are on the crystal's structure and ground state.", "The gap in r²SCAN is typically 20 to 30% too narrow, by our tests."], "caution": "Some of these results are doubtful; see the notes after them.", "structure": {"cell": {"a": 8.281, "c": 5.167}, "sites": [["La", "3e", 0.4279, 0, 0], ["Ga", "2d", "1/3", "2/3", 0.4697], ["Ga", "3f", 0.7558, 0, 0.5], ["Sn", "1a", 0, 0, 0], ["O", "2d", "1/3", "2/3", 0.8191], ["O", "6g", 0.0828, 0.2266, 0.7585], ["O", "6g", 0.147, 0.6886, 0.3049]], "relaxed_in": "r²SCAN", "starting_structure": "a measured one from the Crystallography Open Database"}, "values": {"net_doping_per_cm3": [1e+18, 1e+19, 1e+20, 1e+21], "seebeck_coefficient_microvolt_per_K": {"300 K": [723, 525, 331, 157], "600 K": [807, 609, 411, 216], "900 K": [843, 645, 447, 249]}, "seebeck_coefficient_with_scattering_by_density_of_states_microvolt_per_K": {"300 K": [616, 418, 227, 72], "600 K": [737, 539, 342, 156], "900 K": [795, 597, 399, 206]}, "seebeck_coefficient_by_axis_microvolt_per_K": {"a": {"300 K": [718, 520, 326, 152], "600 K": [799, 600, 402, 207], "900 K": [832, 633, 435, 236]}, "c": {"300 K": [749, 551, 357, 186], "600 K": [846, 647, 449, 255], "900 K": [885, 686, 488, 291]}}, "conductivity_over_relaxation_time_1e18_per_ohm_m_s": {"300 K": [0.0065, 0.065, 0.64, 5.5], "600 K": [0.004, 0.04, 0.4, 3.6], "900 K": [0.0028, 0.028, 0.28, 2.6]}, "conductivity_over_relaxation_time_by_axis_1e18_per_ohm_m_s": {"a": {"300 K": [0.0084, 0.084, 0.82, 6.9], "600 K": [0.0049, 0.049, 0.49, 4.4], "900 K": [0.0033, 0.033, 0.33, 3.1]}, "c": {"300 K": [0.0027, 0.027, 0.27, 2.5], "600 K": [0.0022, 0.022, 0.22, 2.1], "900 K": [0.0019, 0.019, 0.19, 1.8]}}, "fermi_level_below_the_valence_band_top_eV": {"300 K": [-0.15, -0.09, -0.03, 0.05], "600 K": [-0.37, -0.25, -0.13, -0.01], "900 K": [-0.62, -0.44, -0.26, -0.07]}, "conductivity_mass_in_electron_masses": {"300 K": [4.3, 4.3, 4.4, 5.1], "600 K": [7.0, 7.0, 7.1, 7.7], "900 K": [9.9, 9.9, 10, 11]}, "seebeck_mass_in_electron_masses": {"300 K": [5.9, 5.9, 6.0, 6.5], "600 K": [5.7, 5.7, 5.7, 5.5], "900 K": [5.0, 5.0, 5.0, 4.8]}, "highest_power_factor_over_relaxation_time_1e10_W_per_m_K2_s": {"300 K": 14, "600 K": 17, "900 K": 16}, "doping_at_that_power_factor_per_cm3": {"300 K": 1e+21, "600 K": 1e+21, "900 K": 1e+21}, "seebeck_coefficient_at_that_power_factor_microvolt_per_K": {"300 K": 160, "600 K": 216, "900 K": 249}, "gap_of_these_bands_eV": 5.16}, "ground_state": {"method": "r²SCAN", "program": "dft", "energy_above_hull_meV_per_atom": 0, "magnetic_order": "none"}, "notes_on_the_results": {"notes": ["The bands are r²SCAN's, corrected by a fit to HSE06's own levels at 36 k-points. Near the edges the fit misses a point that is left out of it by about 4 meV, on average.", "The bands have a gap of 5.16 eV, against a gap of 4.11 eV in r²SCAN with spin–orbit coupling. HSE06 places f bands only roughly, so these results would be unreliable if the narrow f bands of La lay near a band edge, which this calculation doesn't tell.", "Within 0.3 eV of their top, the valence bands have maxima at A (one valley), at A (one valley, 0.04 eV lower), at Γ (one valley, shared by 3 bands of one spin, 0.11 eV lower), at K (2 valleys, 0.18 eV lower) and further off at other points. Valleys with a barrier of under 15 meV between them count as one. Where the coupling parts the spins, a valley that is named for a point may lie beside it.", "The highest power factor is sought among the dopings of 10¹⁷ to 10²¹ per cm³ that give the coefficient the carriers' own sign, and leave the Fermi level within 0.5 eV of the gap. At 600 and 900 K it is still rising at one of those limits."], "on_the_method": {"known_error": "In our only tests with gaps over 1 eV in r²SCAN, on three oxides and TiCoSb, whose gaps reach 2.2 eV, it fell short of all 14 measured coefficients, typically by a third."}}, "run_times": {"this_property": ["r²SCAN+SOC single point with band energies, 5 runs (23 atoms, 36 k-points): from 27 s (bands at 6 k-points) to 77 s (bands at 68 k-points) on 16 vCPUs (AMD EPYC), summing to 3.5 min.", "Gaussian-process model of a hybrid's correction to the bands, 3 runs: 2 s each on 4 vCPUs (AMD EPYC), summing to 6 s.", "HSE06+SOC single point with band energies, 4 runs (23 atoms, 16 k-points, light settings): from 3.1 min (bands at 6 k-points) to 7.5 min (bands at 9 k-points) on 32 vCPUs (AMD EPYC), summing to 20 min.", "BoltzTraP2, band interpolation and Boltzmann transport (23 atoms, 38 bands, 84 irreducible k-points): 10 s on 4 vCPUs (AMD EPYC).", "BoltzTraP2, band interpolation and search for valleys (23 atoms, 38 bands, 84 irreducible k-points): 4 s on 4 vCPUs (AMD EPYC).", "Together these used 12 vCPU-hours."]}}